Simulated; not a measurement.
{"formula": "AgInTeSe", "space_group": "Cc", "property": "Seebeck coefficient against doping and temperature", "of": {"carriers": "holes"}, "method": {"name": "Boltzmann equation at a constant relaxation time, on HSE06's bands with spin–orbit coupling, as our own script fitted them to its levels and r²SCAN's", "program": "The DFT code and BoltzTraP2 26.3.1", "known_error": "In our tests on 16 doped crystals with gaps under 1 eV in r²SCAN, it missed 66 measured coefficients by 20 μV/K in the median, and nine in ten by under 70."}, "notes": ["BoltzTraP2 interpolated the bands from 281 k-points that symmetry leaves distinct, and misses further points near the edges by about 1 meV.", "Each mass is that of one parabolic band with as many holes and the same conductivity or Seebeck coefficient. Those are of the holes alone, and count the undoped crystal's own among them.", "The values without an axis are for grains of all orientations side by side. In so low a symmetry the axes are the conductivity's principal ones, which are found anew at each doping and temperature.", "While one sign of carrier conducts, the coefficient depends on how the relaxation time changes with energy, and not on its length. The second set of values has scattering in proportion to the density of states, which in doped crystals missed measurements by more, nearly always falling short, and sometimes had the wrong sign.", "Doping only moves the Fermi level in the static crystal's bands, which is crude at 10²¹ per cm³. Phonon drag and polarons are left out, and whether the crystal can be so doped or so heated isn't calculated.", "The remaining notes are on the crystal's structure and ground state.", "r²SCAN+rVV10 puts Cu's and Ag's filled d levels too high, so such a compound's gap is typically 0.6 to 1.1 eV too narrow, and can close.", "With spin–orbit coupling a gap in r²SCAN+rVV10 is usually too narrow, so it needn't be nearer the real one than the gap without."], "caution": "Some of these results are doubtful; see the notes after them.", "values": {"net_doping_per_cm3": [1e+18, 1e+19, 1e+20, 1e+21], "seebeck_coefficient_microvolt_per_K": {"300 K": [400, 226, 110, 40], "600 K": [552, 359, 191, 76], "900 K": [549, 436, 251, 107]}, "seebeck_coefficient_with_scattering_by_density_of_states_microvolt_per_K": {"300 K": [284, 112, 44, 11], "600 K": [423, 234, 93, 20], "900 K": [-156, 299, 144, 34]}, "seebeck_coefficient_by_axis_microvolt_per_K": {"best conducting": {"300 K": [374, 201, 102, 42], "600 K": [535, 344, 185, 80], "900 K": [558, 429, 249, 110]}, "second": {"300 K": [433, 255, 116, 35], "600 K": [567, 372, 193, 69], "900 K": [546, 437, 249, 99]}, "third": {"300 K": [432, 253, 116, 42], "600 K": [568, 373, 198, 79], "900 K": [538, 444, 259, 109]}}, "conductivity_over_relaxation_time_1e18_per_ohm_m_s": {"300 K": [0.06, 0.54, 4.2, 31], "600 K": [0.044, 0.43, 3.9, 30], "900 K": [0.04, 0.37, 3.5, 28]}, "conductivity_over_relaxation_time_by_axis_1e18_per_ohm_m_s": {"best conducting": {"300 K": [0.1, 0.85, 5.5, 39], "600 K": [0.061, 0.59, 5.1, 38], "900 K": [0.052, 0.49, 4.5, 36]}, "second": {"300 K": [0.043, 0.42, 4.0, 28], "600 K": [0.039, 0.39, 3.7, 27], "900 K": [0.037, 0.34, 3.3, 25]}, "third": {"300 K": [0.036, 0.34, 3.1, 25], "600 K": [0.032, 0.31, 3.0, 24], "900 K": [0.031, 0.28, 2.7, 23]}}, "undoped_seebeck_coefficient_microvolt_per_K": {"600 K": -498, "900 K": -340}, "undoped_seebeck_coefficient_with_scattering_by_density_of_states_microvolt_per_K": {"600 K": -688, "900 K": -455}, "undoped_seebeck_coefficient_by_axis_microvolt_per_K": {"best conducting": {"600 K": -434, "900 K": -303}, "second": {"600 K": -518, "900 K": -351}, "third": {"600 K": -555, "900 K": -374}}, "undoped_conductivity_over_relaxation_time_1e18_per_ohm_m_s": {"600 K": 0.001, "900 K": 0.027}, "undoped_conductivity_over_relaxation_time_by_axis_1e18_per_ohm_m_s": {"best conducting": {"600 K": 0.0011, "900 K": 0.03}, "second": {"600 K": 0.00096, "900 K": 0.026}, "third": {"600 K": 0.00092, "900 K": 0.025}}, "undoped_carriers_of_each_sign_per_cm3": {"600 K": 3400000000000000.0, "900 K": 1e+17}, "fermi_level_below_the_valence_band_top_eV": {"300 K": [-0.05, 0.02, 0.12, 0.34], "600 K": [-0.18, -0.06, 0.08, 0.33], "900 K": [-0.34, -0.16, 0.03, 0.3]}, "conductivity_mass_in_electron_masses": {"300 K": [0.47, 0.52, 0.67, 0.91], "600 K": [0.64, 0.65, 0.72, 0.95], "900 K": [0.76, 0.76, 0.8, 1.0]}, "seebeck_mass_in_electron_masses": {"300 K": [0.48, 0.56, 0.87, 1.3], "600 K": [0.79, 0.81, 0.95, 1.3], "900 K": [0.98, 0.99, 1.1, 1.3]}, "highest_power_factor_over_relaxation_time_1e10_W_per_m_K2_s": {"300 K": 5.2, "600 K": 18, "900 K": 32}, "doping_at_that_power_factor_per_cm3": {"300 K": 2e+20, "600 K": 6e+20, "900 K": 7e+20}, "seebeck_coefficient_at_that_power_factor_microvolt_per_K": {"300 K": 87, "600 K": 97, "900 K": 129}, "with_a_coefficient_of_at_least_100_microvolt_per_K": {"highest_power_factor_over_relaxation_time_1e10_W_per_m_K2_s": {"300 K": 5.2, "600 K": 18}, "doping_at_that_power_factor_per_cm3": {"300 K": 1e+20, "600 K": 5e+20}, "seebeck_coefficient_at_that_power_factor_microvolt_per_K": {"300 K": 101, "600 K": 100}}, "gap_of_these_bands_eV": 0.81}, "structure": {"cell": {"a": 8.888, "b": 8.899, "c": 7.527, "beta": 125.23}, "sites": [["Ag", "4a", 0, 0.1396, 0], ["In", "4a", 0.0198, 0.383, 0.4984], ["Te", "4a", 0.135, 0.1214, 0.7482], ["Se", "4a", 0.1362, 0.3796, 0.2495]], "relaxed_in": "r²SCAN+rVV10", "starting_structure": "a calculated one from the Open Quantum Materials Database"}, "ground_state": {"method": "r²SCAN+rVV10", "program": "dft", "energy_above_hull_meV_per_atom": 7, "magnetic_order": "none"}, "notes_on_the_results": {"notes": ["The bands are r²SCAN's, corrected by a fit to HSE06's own levels at 38 k-points. Near the edges the fit misses a point that is left out of it by about 3 meV, on average.", "The bands have a gap of 0.81 eV, against a gap of 0.38 eV in r²SCAN with spin–orbit coupling. HSE06 was made self-consistent on a thin k-mesh, which can widen a narrow gap by about 0.05 eV.", "Within 0.3 eV of their top, the valence bands have maxima at Γ (one valley) and at Γ (one valley, 0.12 eV lower).", "The undoped crystal's own electrons and holes change the coefficient by 10 μV/K or more up to 10¹⁸ per cm³ at 900 K, and the second set's often at heavier doping and lower temperature too. Those values hang on the gap, and on giving electrons and holes the same relaxation time.", "The undoped values hang on the gap, and the coefficient above all on the assumption that electrons and holes have the same relaxation time. At 600 K they hold only for a perfect crystal, since a real one's defects can outnumber so few carriers. At 300 K the gap is too wide for the sums to give them.", "The highest power factor is sought among the dopings of 10¹⁷ to 10²¹ per cm³ that give the coefficient the carriers' own sign, and leave the Fermi level within 0.5 eV of the gap. At 300 and 600 K its coefficient is under 100 μV/K in size, so the carriers' own conduction of heat would leave a poor thermoelectric."]}, "run_times": {"this_property": ["r²SCAN single point, 2 runs (8 atoms): 12 s (36 k-points) and 30 s (180 k-points) on 4 vCPUs (AMD EPYC).", "r²SCAN single point with band energies (8 atoms, 100 k-points, bands at 146 k-points): 18 s on 16 vCPUs (AMD EPYC).", "r²SCAN single point with band energies (8 atoms, 100 k-points, bands at 5 k-points): 19 s on 4 vCPUs (AMD EPYC).", "r²SCAN+SOC single point with band energies, 7 runs (8 atoms, 75 k-points): from 17 s (bands at 8 k-points) to 51 s (bands at 121 k-points) on 16 vCPUs (AMD EPYC), summing to 3.7 min.", "Gaussian-process model of a hybrid's correction to the bands, 3 runs: 2 s each on 4 vCPUs (AMD EPYC), summing to 6 s.", "HSE06+SOC single point with band energies, 2 runs (8 atoms, 16 k-points, light settings): 2.4 min (bands at 12 k-points) and 3.1 min (bands at 18 k-points) on 16 vCPUs (AMD EPYC).", "BoltzTraP2, band interpolation and Boltzmann transport (8 atoms, 12 bands, 281 irreducible k-points): 26 s on 4 vCPUs (AMD EPYC).", "BoltzTraP2, band interpolation and search for valleys (8 atoms, 12 bands, 281 irreducible k-points): 19 s on 4 vCPUs (AMD EPYC).", "Together these used 2.7 vCPU-hours."]}}